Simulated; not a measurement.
{"formula": "C6O10N10F2", "space_group": "P2_1/c", "property": "vacancy", "of": {"defect": "O vacancy", "site": ["O", "4e", 0.3355, 0.5391, 0.269], "charge": 0}, "method": {"name": "r²SCAN+rVV10 supercell, relaxed in a fixed cell", "program": "dft", "known_error": "In 25 pure metals the vacancy's energy was 0.3 eV from the measured one on average and up to 1.1 eV off, and O's in twelve oxides 0.8 eV and up to 1.9; no alloy or metallic compound was checked, and of magnetic compounds only two oxides, whose O vacancies were 0.3 and 0.9 eV too high."}, "notes": ["It is in a supercell of 112 atoms that repeats every 10.4 Å.", "In the compound the chemical potential of O is at most its element's, and wherever it is lower, the vacancy costs less by as much.", "Only the neutral defect was calculated, though in a crystal with a gap a charged one may cost less.", "An element's sites are numbered in the order in which the structure lists them.", "The remaining notes are on the crystal's structure and ground state.", "In a crystal of molecules, the gap in r²SCAN+rVV10 was typically 35 to 45% narrower than by G₀W₀ in our tests."], "values": {"formation_energy_with_its_atom_put_in_its_element_eV": 1.54, "the_same_with_no_atom_moved_eV": 1.76, "element_as": "O₂ molecules", "change_of_net_moment_muB": 0.0}, "structure": {"cell": {"a": 7.106, "b": 7.616, "c": 14.173, "beta": 118.44}, "sites": [["C", "4e", 0.1989, 0.138, 0.0081], ["C", "4e", 0.2331, 0.2422, 0.6908], ["C", "4e", 0.2761, 0.2463, 0.5982], ["O", "4e", 0.0645, 0.7098, 0.7813], ["O", "4e", 0.0718, 0.5762, 0.9191], ["O", "4e", 0.3355, 0.5391, 0.269], ["O", "4e", 0.4335, 0.1915, 0.5064], ["O", "4e", 0.4395, 0.6761, 0.6585], ["N", "4e", 0.0072, 0.1691, 0.6599], ["N", "4e", 0.049, 0.0045, 0.973], ["N", "4e", 0.3003, 0.1746, 0.9537], ["N", "4e", 0.3932, 0.1119, 0.7766], ["N", "4e", 0.4189, 0.1431, 0.5955], ["F", "4e", 0.2566, 0.1048, 0.2386]], "relaxed_in": "r²SCAN+rVV10", "starting_structure": "a measured one from the Crystallography Open Database"}, "ground_state": {"method": "r²SCAN+rVV10", "program": "dft", "energy_above_hull_meV_per_atom": 909, "magnetic_order": "none"}, "notes_on_the_results": {"notes": ["Of the sites that DFT relaxed, the cheapest is O3.", "Relaxing moves the nearest atom, N, by 0.10 Å inwards. The only distance that shortens by 0.4 Å or more, to under 3.6 Å, is O–O, from 3.76 to 3.20 Å.", "The crystal's gap in r²SCAN+rVV10 is 2.54 eV, and the vacancy leaves 2.0 electrons in it, about 0.7 eV above the valence band.", "A learned potential (PET-OMat) finds the crystal itself ready to distort, which may be its own error, so DFT started from the undistorted crystal. Other minima weren't looked for, and one may be lower. Also relaxed: O5, 0.05 eV higher (its largest move is O's 0.24 Å and its highest filled level lies about 0.7 eV above the valence band); O1, 0.08 eV higher (its largest move is O's 0.22 Å and its highest filled level lies about 0.9 eV above the valence band); O2, 0.10 eV higher (its largest move is O's 0.18 Å and its highest filled level lies about 0.9 eV above the valence band); O4, 1.89 eV higher."]}, "run_times": {"this_property": ["The learned potential PET-OMat, relaxations of a supercell with a vacancy (111 atoms, 5 defect positions): 3.6 min on 16 vCPUs (AMD EPYC).", "r²SCAN+rVV10 relaxation in a fixed cell, 6 runs (4 k-points): from 3.1 min (112 atoms, 6 steps) to 9.7 min (111 atoms, 12 steps) on 16 vCPUs, summing to 36 min.", "r²SCAN+rVV10 single point, 18 runs: from 9 s (56 atoms, 8 k-points) to 3.7 min (111 atoms, 4 k-points, spin-polarised) on 16 vCPUs (AMD EPYC), summing to 35 min.", "Together these used 20 vCPU-hours.", "Its runs, timed or not, include those on the perfect crystal, but not any shared ones behind its element's energy."]}}